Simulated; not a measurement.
{"series": "The ions of VHₙ, in the gas", "what_changes": "the number of H ligands, n", "about": "These values are gathered from the members' own records, and the series may have further members that aren't given here. A pair of members is compared in the methods that have both. The methods disagree on it if two put it in opposite orders, each by more than any stated margin, and it's otherwise too close to tell if one is within that margin. Signs are counted likewise. A percentage is null where the mean size is within the margin. Agreement between methods doesn't show that they're right.", "quantities": [{"quantity": "the vertical ionisation energy, in eV", "methods_and_checks": ["Single points in PySCF, in a triple-zeta basis with diffuse functions (quadruple zeta for CCSD(T)), on ωB97X-D3(BJ) structures, with a shared spin–orbit shift and, unless the value is vertical, zero-point energy. A member may never have been made. The check that follows covers only the members that are marked as within it. On 24 measured vertical ionisation energies of transition metals' compounds (d⁰ and d¹⁰ halides and oxides, metallocenes and two carbonyls), ωB97M-V is off by a mean of 0.22 eV (2.3%), which passes the limit of 5% that was set beforehand, as do its trends."], "members": [{"member": "VH", "ωB97M-V": 6.94, "PBE0-D3(BJ)": 7.13, "r²SCAN-D4": 7.26, "B2GP-PLYP-D3(BJ)": 6.91, "CCSD(T)": 6.96}, {"member": "VH2", "note": "In ωB97M-V, VH2⁺ at the neutral's structure is a mixture of spins (⟨S²⟩ is 2.17, against 2.00 for a pure triplet), and no energy is corrected for that.", "ωB97M-V": 8.27, "PBE0-D3(BJ)": 8.26, "r²SCAN-D4": 8.24, "B2GP-PLYP-D3(BJ)": 8.31, "CCSD(T)": 8.24}, {"member": "VH3", "note": "In ωB97M-V, VH3⁺ at the neutral's structure is a mixture of spins (⟨S²⟩ is 0.91, against 0.75 for a pure doublet), and no energy is corrected for that.", "ωB97M-V": 9.54, "PBE0-D3(BJ)": 9.48, "r²SCAN-D4": 9.39, "B2GP-PLYP-D3(BJ)": 9.76, "CCSD(T)": 9.47}, {"member": "VH4", "ωB97M-V": 9.45, "PBE0-D3(BJ)": 9.49, "r²SCAN-D4": 9.34, "B2GP-PLYP-D3(BJ)": 9.2, "CCSD(T)": 9.18}], "agreement": {"margin": 0.05, "all methods": {"on_each_member's_sign": {"agree": 4, "disagree": 0}, "on_each_pair's_order": {"agree": 5, "disagree": 0, "too_close_to_tell": 1}}, "PBE0-D3(BJ) against ωB97M-V": {"on_each_member's_sign": {"agree": 4, "disagree": 0}, "on_each_pair's_order": {"agree": 5, "disagree": 0, "too_close_to_tell": 1}, "mean_difference": 0.04, "mean_absolute_difference_as_percent_of_the_mean_size": 0.9, "mean_absolute_difference_in_changes_between_members_as_percent_of_their_mean_size": 8.9}, "r²SCAN-D4 against ωB97M-V": {"on_each_member's_sign": {"agree": 4, "disagree": 0}, "on_each_pair's_order": {"agree": 5, "disagree": 0, "too_close_to_tell": 1}, "mean_difference": 0.0075, "mean_absolute_difference_as_percent_of_the_mean_size": 1.8, "mean_absolute_difference_in_changes_between_members_as_percent_of_their_mean_size": 16.6}, "B2GP-PLYP-D3(BJ) against ωB97M-V": {"on_each_member's_sign": {"agree": 4, "disagree": 0}, "on_each_pair's_order": {"agree": 6, "disagree": 0}, "mean_difference": -0.005, "mean_absolute_difference_as_percent_of_the_mean_size": 1.6, "mean_absolute_difference_in_changes_between_members_as_percent_of_their_mean_size": 16.5}, "CCSD(T) against ωB97M-V": {"on_each_member's_sign": {"agree": 4, "disagree": 0}, "on_each_pair's_order": {"agree": 6, "disagree": 0}, "mean_difference": -0.0875, "mean_absolute_difference_as_percent_of_the_mean_size": 1.1, "mean_absolute_difference_in_changes_between_members_as_percent_of_their_mean_size": 10.1}}}, {"quantity": "the adiabatic ionisation energy, in eV", "methods_and_checks": ["Single points in PySCF, in a triple-zeta basis with diffuse functions (quadruple zeta for CCSD(T)), on ωB97X-D3(BJ) structures, with a shared spin–orbit shift and, unless the value is vertical, zero-point energy. A member may never have been made. Each ion has the lowest form that any start reached. Other isomers weren't searched for, and may lie lower. The check that follows covers only the members that are marked as within it. On 23 measured adiabatic ionisation energies of transition metals' compounds (small oxides, carbonyls, Cp compounds and three monofluorides), ωB97M-V is off by a mean of 0.22 eV (2.9%), which passes the limit of 5% that was set beforehand, as do its trends."], "members": [{"member": "VH", "ωB97M-V": 6.93, "PBE0-D3(BJ)": 7.13, "r²SCAN-D4": 7.25, "B2GP-PLYP-D3(BJ)": 6.9, "CCSD(T)": 6.96}, {"member": "VH2", "note": "VH2⁺ has 1 new H–H contact at a bonding distance (0.77 Å). So this value isn't comparable with an intact ion's. In B2GP-PLYP-D3(BJ), VH2⁺ slid away from the electronic state that it started in.", "ωB97M-V": 6.82, "PBE0-D3(BJ)": 6.75, "r²SCAN-D4": 6.94, "B2GP-PLYP-D3(BJ)": 6.62, "CCSD(T)": 6.88}, {"member": "VH3", "note": "VH3⁺ has 1 new H–H contact at a bonding distance (0.77 Å). So this value isn't comparable with an intact ion's.", "ωB97M-V": 6.87, "PBE0-D3(BJ)": 6.85, "r²SCAN-D4": 7.07, "B2GP-PLYP-D3(BJ)": 6.71, "CCSD(T)": 6.92}, {"member": "VH4", "note": "VH4⁺ has 2 new H–H contacts at a bonding distance (0.83 Å). So this value isn't comparable with an intact ion's. In the reference determinant of CCSD(T), VH4⁺ is a mixture of spins (⟨S²⟩ is 2.22, against 2.00 for a pure triplet), which makes CCSD(T) and B2GP-PLYP-D3(BJ) less sure.", "ωB97M-V": 6.44, "PBE0-D3(BJ)": 6.47, "r²SCAN-D4": 6.89, "B2GP-PLYP-D3(BJ)": 6.43, "CCSD(T)": 6.76}], "agreement": {"margin": 0.05, "all methods": {"on_each_member's_sign": {"agree": 4, "disagree": 0}, "on_each_pair's_order": {"agree": 3, "disagree": 0, "too_close_to_tell": 3}}, "PBE0-D3(BJ) against ωB97M-V": {"on_each_member's_sign": {"agree": 4, "disagree": 0}, "on_each_pair's_order": {"agree": 5, "disagree": 0, "too_close_to_tell": 1}, "mean_difference": 0.035, "mean_absolute_difference_as_percent_of_the_mean_size": 1.2, "mean_absolute_difference_in_changes_between_members_as_percent_of_their_mean_size": 56.6}, "r²SCAN-D4 against ωB97M-V": {"on_each_member's_sign": {"agree": 4, "disagree": 0}, "on_each_pair's_order": {"agree": 4, "disagree": 0, "too_close_to_tell": 2}, "mean_difference": 0.272, "mean_absolute_difference_as_percent_of_the_mean_size": 4.0, "mean_absolute_difference_in_changes_between_members_as_percent_of_their_mean_size": 73.0}, "B2GP-PLYP-D3(BJ) against ωB97M-V": {"on_each_member's_sign": {"agree": 4, "disagree": 0}, "on_each_pair's_order": {"agree": 5, "disagree": 0, "too_close_to_tell": 1}, "mean_difference": -0.1, "mean_absolute_difference_as_percent_of_the_mean_size": 1.5, "mean_absolute_difference_in_changes_between_members_as_percent_of_their_mean_size": 46.1}, "CCSD(T) against ωB97M-V": {"on_each_member's_sign": {"agree": 4, "disagree": 0}, "on_each_pair's_order": {"agree": 4, "disagree": 0, "too_close_to_tell": 2}, "mean_difference": 0.115, "mean_absolute_difference_as_percent_of_the_mean_size": 1.7, "mean_absolute_difference_in_changes_between_members_as_percent_of_their_mean_size": 57.9}}}, {"quantity": "the adiabatic electron affinity, in eV", "methods_and_checks": ["Single points in PySCF, in a triple-zeta basis with diffuse functions (quadruple zeta for CCSD(T)), on ωB97X-D3(BJ) structures, with a shared spin–orbit shift and, unless the value is vertical, zero-point energy. A member may never have been made. Each ion has the lowest form that any start reached. Other isomers weren't searched for, and may lie lower. The check that follows covers only the members that are marked as within it. On 36 measured adiabatic electron affinities of transition metals' compounds (mostly oxides and carbonyls, with only two halides), ωB97M-V is off by a mean of 0.20 eV (9.8%), which passes the limit of 12% that was set beforehand, as do its trends."], "members": [{"member": "VH", "ωB97M-V": 0.57, "PBE0-D3(BJ)": 0.45, "r²SCAN-D4": 0.44, "B2GP-PLYP-D3(BJ)": 0.52, "CCSD(T)": 0.69}, {"member": "VH2", "note": "In r²SCAN-D4 the vertical affinity is above the adiabatic one, by up to 0.12 eV in electronic energy, which a method's own lowest structures and states couldn't give. These are single points on ωB97X-D3(BJ)'s, so at least one of the two values is poor there.", "ωB97M-V": 0.7, "PBE0-D3(BJ)": 0.78, "r²SCAN-D4": 0.76, "B2GP-PLYP-D3(BJ)": 0.66, "CCSD(T)": 0.71}, {"member": "VH3", "ωB97M-V": 1.53, "PBE0-D3(BJ)": 1.5, "r²SCAN-D4": 1.41, "B2GP-PLYP-D3(BJ)": 1.43, "CCSD(T)": 1.48}, {"member": "VH4", "ωB97M-V": 2.55, "PBE0-D3(BJ)": 2.5, "r²SCAN-D4": 2.38, "B2GP-PLYP-D3(BJ)": 2.43, "CCSD(T)": 2.44}], "agreement": {"margin": 0.05, "all methods": {"on_each_member's_sign": {"agree": 4, "disagree": 0}, "on_each_pair's_order": {"agree": 5, "disagree": 0, "too_close_to_tell": 1}}, "PBE0-D3(BJ) against ωB97M-V": {"on_each_member's_sign": {"agree": 4, "disagree": 0}, "on_each_pair's_order": {"agree": 6, "disagree": 0}, "mean_difference": -0.03, "mean_absolute_difference_as_percent_of_the_mean_size": 5.2, "mean_absolute_difference_in_changes_between_members_as_percent_of_their_mean_size": 9.2}, "r²SCAN-D4 against ωB97M-V": {"on_each_member's_sign": {"agree": 4, "disagree": 0}, "on_each_pair's_order": {"agree": 6, "disagree": 0}, "mean_difference": -0.09, "mean_absolute_difference_as_percent_of_the_mean_size": 9.0, "mean_absolute_difference_in_changes_between_members_as_percent_of_their_mean_size": 10.3}, "B2GP-PLYP-D3(BJ) against ωB97M-V": {"on_each_member's_sign": {"agree": 4, "disagree": 0}, "on_each_pair's_order": {"agree": 6, "disagree": 0}, "mean_difference": -0.0775, "mean_absolute_difference_as_percent_of_the_mean_size": 5.8, "mean_absolute_difference_in_changes_between_members_as_percent_of_their_mean_size": 4.3}, "CCSD(T) against ωB97M-V": {"on_each_member's_sign": {"agree": 4, "disagree": 0}, "on_each_pair's_order": {"agree": 5, "disagree": 0, "too_close_to_tell": 1}, "mean_difference": -0.0075, "mean_absolute_difference_as_percent_of_the_mean_size": 5.4, "mean_absolute_difference_in_changes_between_members_as_percent_of_their_mean_size": 11.1}}}, {"quantity": "the peak of the total cross section for ionisation by electrons, in Å²", "methods_and_checks": ["The binary-encounter-Bethe (BEB) model, on PySCF's Hartree–Fock orbitals with its threshold moved to DFT's ionisation energy, or on G₀W₀'s levels from ωB97X-D3(BJ). Both have core potentials beyond Ne. On 1 measured peak cross section of a transition metal's compound, BEB on Hartree–Fock's levels is off by 0.30 Å² (2.0%), but that is too few to judge."], "members": [{"member": "VH", "BEB on Hartree–Fock's levels": 5.09, "BEB on G₀W₀'s levels": 5.81}, {"member": "VH2", "BEB on Hartree–Fock's levels": 5.42, "BEB on G₀W₀'s levels": 5.83}, {"member": "VH3", "BEB on Hartree–Fock's levels": 5.54, "BEB on G₀W₀'s levels": 5.75}, {"member": "VH4", "BEB on Hartree–Fock's levels": 5.49, "BEB on G₀W₀'s levels": 5.93}], "agreement": {"BEB on G₀W₀'s levels against BEB on Hartree–Fock's levels": {"on_each_member's_sign": {"agree": 4, "disagree": 0}, "on_each_pair's_order": {"agree": 3, "disagree": 3}, "mean_difference": 0.445, "mean_absolute_difference_as_percent_of_the_mean_size": 8.3, "mean_absolute_difference_in_changes_between_members_as_percent_of_their_mean_size": 109.9}}}, {"quantity": "the mean static electronic polarisability, in Å³", "methods_and_checks": ["ωB97M-V without its VV10 term, in PySCF, with all electrons in x2c-TZVPPall and diffuse functions. The polarisability is the electronic part alone, from the dipole in small static fields. The check that follows covers only the members that are marked as within it. On 16 measured polarisabilities (of hydrides, halides, three metallocenes and OsO4), ωB97M-V is off by a mean of 0.31 Å³ (3.6%), which passes the limit of 6% that was set beforehand, as do its trends."], "members": [{"member": "VH", "ωB97M-V": 11.6}, {"member": "VH2", "ωB97M-V": 6.68}, {"member": "VH3", "ωB97M-V": 6.21}, {"member": "VH4", "ωB97M-V": 6.74}]}]}